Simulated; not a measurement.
{"formula": "FeNi2GaN", "space_group": "P4/mmm", "property": "optical response and colour of a metal", "method": {"name": "r²SCAN", "program": "dft", "known_error": "In our tests on 21 metals, its reflectance near 633 nm missed the measured one by 4 percentage points in the median, but by 19 to 28 in copper, TiN and AuAl₂, and in an earlier test by 38 in VN."}, "notes": ["The spectrum is that of independent particles, without local fields or spin–orbit coupling. The free electrons' damping isn't calculated, but taken as 0.1 eV. The transitions between bands are smeared by 0.1 eV, and their lifetimes, which would smooth peaks and dips, are left out.", "A reflectance is a flat surface's at normal incidence, and the colour is that of its mirror reflection in daylight. They and ε are means over polarisations. The film is free-standing and has that mean ε, and the sunlight is AM1.5G. The sphere is far smaller than the wavelength, and a value for a range is a mean over photon energy. The dip is the lowest clear local minimum from 390 to 750 nm, and its place is only rough.", "These are the figures of the magnetic order that is given, and can change much with that order. The plasma energy and colour can be far off if the moments are false.", "The lowest plasmon is taken as the first energy at which ε₁ rises through zero with an ε₂ under 2, or under 5 if that zero is sharp. The strongest peak of energy loss can lie far higher. Over 8 eV ε₁ often grazes zero, so the plasmon can be many eV wide, and another zero could have counted. Its energy hasn't been tested against measurement.", "The remaining notes are on the crystal's structure and ground state.", "r²SCAN can give a metal moments that are too large, or that the real one lacks, and can choose the wrong order."], "structure": {"cell": {"a": 3.759, "c": 3.776}, "sites": [["Fe", "1a", 0, 0, 0], ["Ni", "2e", 0, 0.5, 0.5], ["Ga", "1c", 0.5, 0.5, 0], ["N", "1b", 0, 0, 0.5]], "relaxed_in": "r²SCAN", "starting_structure": "a calculated one from the Alexandria database"}, "values": {"unscreened_plasma_energy_of_free_electrons_eV": 2.83, "least_unscreened_plasma_energy_over_polarisations_eV": 2.76, "polarisation_of_plasmon_and_onset": "none, as they are those of the mean ε", "lowest_plasmon_eV": 15.93, "interband_onset_eV": null, "reflectance_percent": {"450 nm": 43, "550 nm": 39, "633 nm": 44, "650 nm": 44}, "permittivity_at_633_nm": {"ε1": 5.8, "ε2": 15}, "dip_in_reflectance": {"wavelength_nm": 550, "reflectance_percent": 39}, "interband_ε2": {"0.5 eV": 26, "0.75 eV": 29, "1 eV": 29, "1.25 eV": 22, "1.5 eV": 19, "2 eV": 14, "3 eV": 15, "5 eV": 14}, "colour_CIELAB": {"L*": 70, "a*": 3, "b*": -3, "C*": 5}, "sunlight_absorbed_by_an_opaque_piece_percent": 52, "daylight_through_a_10_nm_film_percent": 33, "width_of_hyperbolic_range_eV": 0.0, "absorption_of_a_small_sphere_in_water_um2_per_um3": {"400 to 700 nm": 12, "700 to 1350 nm": 5.8}, "mean_interband_ε2_from_800_to_2500_nm": 26}, "ground_state": {"method": "r²SCAN", "program": "dft", "energy_above_hull_meV_per_atom": 158, "magnetic_order": "ferromagnetic"}, "notes_on_the_results": {"notes": ["The free electrons' plasma energy is 2.83 eV (2.8 across c and 3.0 along c). The mean ε₁ first rises through zero at 0.42 eV, but with an ε₂ of 34 that is too damped to count as a plasmon. The lowest zero that is sharp, or has little loss, is the plasmon at 15.93 eV.", "Up to 8 eV, the mean ε₂ of the transitions between bands has local peaks of 30 at 0.8 eV, 15 at 3.1 eV and 16 at 4.7 eV. It is already over 1 at 0.3 eV, the lowest energy that is looked at, so no onset is given. A clear window, in which it stays under 1 just above the plasmon, is looked for only where the plasmon lies under 5 eV.", "Between 0.5 and 5 eV, a small sphere of it in water absorbs with its most prominent peak at 2.12 eV, where its cross-section for each volume is 12 μm² per μm³ and ε is 3.6 + 10i for the polarisation that absorbs most. By 5 eV that cross-section has risen further, to 38. The sphere's plasmon needs ε₁ near −3.5 and a small ε₂.", "From 4.50 eV to 4.78 eV, ε₁ is negative for one polarisation and positive for another, and that is the widest of several such stretches. But to count as hyperbolic it has to be larger in size than ε₂ in both, and no such range is 0.05 eV wide. Within that stretch it comes nearest at 4.68 eV, where ε is 2.7 + 17i across c and −1.9 + 13i along c."]}, "run_times": {"this_property": ["r²SCAN single point with independent-particle optics (5 atoms, 1,600 k-points, 800-point k-mesh for the optics, 71 bands, k·p interpolation between the k-points, spin-polarised): 1.9 min on 4 vCPUs (Intel Xeon)."]}}